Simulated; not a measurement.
{"formula": "TaNbO5", "space_group": "Pnma", "property": "refractive index and optical absorption", "method": {"name": "r²SCAN by independent particles, moved to HSE06's gap, without excitons, local fields, phonons or spin–orbit coupling", "program": "dft", "known_error": "In our tests on 54 crystals with direct gaps over 1.2 eV, it missed the refractive index measured below the gap by 3% on average, while Abbe numbers were about a quarter too high, and absorption near the edge was often only half the measured."}, "notes": ["The onsets share the error of HSE06's gap. In our tests on 25 oxides of early transition metals to which it gave 2 to 4 eV, HSE06 missed the measured gap, mostly an edge of absorption, by 0.4 eV on average, and was usually too wide.", "The remaining notes are on the crystal's structure and ground state.", "Another structure of this formula, one from our own calculations in space group P-1, lies 87 meV per atom below the crystal.", "The gap in r²SCAN is typically 20 to 30% too narrow, by our tests."], "values": {"refractive_index_at_long_wavelengths": 1.94, "electronic_permittivity": 3.76, "refractive_index_at_589_nm": 2.0, "refractive_index_at_589_nm_by_polarisation": {"along a": 1.99, "along b": 2.03, "along c": 1.99}, "birefringence_at_long_wavelengths": 0.036, "birefringence_at_589_nm": 0.039, "abbe_number": 21, "onset_of_direct_absorption_at_1_per_μm_eV": 4.07, "onset_above_band_gap_eV": 0.12, "onset_of_direct_absorption_at_10_per_μm_eV": 4.7, "direct_absorption_at_589_nm_per_μm": 0, "efficiency_of_an_ideal_solar_cell_0.5_μm_thick_by_direct_absorption_percent": 0.0}, "structure": {"cell": {"a": 12.286, "b": 5.707, "c": 7.137}, "sites": [["Ta", "4c", 0.1552, 0.25, 0.4679], ["Nb", "4c", 0.4448, 0.25, 0.6501], ["O", "4a", 0, 0, 0], ["O", "4c", 0.0772, 0.25, 0.6899], ["O", "4c", 0.3037, 0.25, 0.5183], ["O", "8d", 0.1198, 0.511, 0.3323]], "relaxed_in": "r²SCAN", "starting_structure": "a calculated one from the Materials Project"}, "ground_state": {"method": "r²SCAN", "program": "dft", "energy_above_hull_meV_per_atom": 89, "magnetic_order": "none"}, "notes_on_the_results": {"notes": ["Every transition is moved up by 0.96 eV, which makes the least direct gap 3.95 eV, as in HSE06. That is also its band gap, to within 0.02 eV.", "The transition across r²SCAN's least direct gap, at Γ, is weak: its Kane energy 2|p|²/m is 0.03 eV, as a mean over polarisations (0.00 along a, 0.09 along b and 0.00 along c). That is summed over the 2 transitions within about 0.03 eV of the lowest. The first transition at that point whose mean Kane energy is 1 eV or more lies 0.60 eV higher.", "Some polarisation reaches 1 per μm at 4.05 eV, and at 4.45 eV all of them do, a spread of 0.40 eV. By axis, it is first reached at 4.41 eV along a, 4.05 eV along b and 4.45 eV along c.", "Up to 11 eV, the mean ε₂, smoothed by 0.1 eV, has peaks of 6.1 at 5.7 eV, 3.1 at 8.4 eV and 4.2 at 10.1 eV."]}, "run_times": {"this_property": ["HSE06 single point with band energies (28 atoms, 16 k-points, bands at 6 k-points): 45 s on 16 vCPUs (Intel Xeon).", "r²SCAN single point with independent-particle optics, 2 runs (28 atoms, 36 k-points): 52 s (1 k-point for the optics, 89 empty bands) and 17 min (139 empty bands, k·p interpolation between the k-points) on 4 vCPUs (AMD EPYC).", "Together these used 85 vCPU-minutes."]}}